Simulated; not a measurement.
{"formula": "HfAl4C4", "space_group": "P-3m1", "property": "plasma frequency and Fermi velocity", "method": {"name": "r²SCAN", "program": "The DFT code and BoltzTraP2 26.3.1", "known_error": "In our tests on 28 metals, its plasma frequencies missed the measured ones by 13% in the median and were mostly too high, most of all in the magnets Fe and FeSn, at 1.7 and 2.6 times the measured."}, "notes": ["BoltzTraP2 interpolated the bands from 842 irreducible k-points. The sums over the Fermi surface are at 300 K, without spin–orbit coupling. The plasma frequency is Drude's, unscreened. All electrons are taken to have one mean free path λ, which isn't calculated. Correlations that make electrons heavier are left out."], "structure": {"cell": {"a": 3.326, "c": 21.925}, "sites": [["Hf", "2d", "1/3", "2/3", 0.0608], ["Al", "2c", 0, 0, 0.165], ["Al", "2c", 0, 0, 0.3514], ["Al", "2d", "1/3", "2/3", 0.5454], ["Al", "2d", "1/3", "2/3", 0.7321], ["C", "1a", 0, 0, 0], ["C", "1b", 0, 0, 0.5], ["C", "2c", 0, 0, 0.2531], ["C", "2d", "1/3", "2/3", 0.6328], ["C", "2d", "1/3", "2/3", 0.8768]], "relaxed_in": "r²SCAN", "starting_structure": "a calculated one from the Materials Cloud three-dimensional crystals database, as copied in the data set Massive Atomic Diversity"}, "values": {"plasma_frequency_eV": 1.79, "rms_fermi_velocity_1e5_m_per_s": 3.35, "resistivity_times_mean_free_path_1e-16_ohm_m2": 65.0, "lowest_plasma_frequency_eV": 0.36, "highest_plasma_frequency_eV": 2.18, "resistivity_times_mean_free_path_along_best_axis_1e-16_ohm_m2": 45.0, "resistivity_times_mean_free_path_along_worst_axis_1e-16_ohm_m2": 576}, "ground_state": {"method": "r²SCAN", "program": "dft", "energy_above_hull_meV_per_atom": 12, "magnetic_order": "none"}, "notes_on_the_results": {"notes": ["The plasma frequency is 2.18 eV in the ab plane and 0.36 along c, with a root mean square of 1.79.", "The resistivity times λ is 45.0 × 10⁻¹⁶ Ω m² in the ab plane and 576 along c, with a harmonic mean of 65.0."]}, "run_times": {"this_property": ["r²SCAN single point with band energies, 7 runs (18 atoms, 288 k-points): from 8 s (bands at 48 k-points) to 59 s (bands at 842 k-points) on 16 vCPUs, summing to 2.8 min.", "BoltzTraP2, band interpolation and Boltzmann transport, 4 runs (18 atoms, 8 bands): from 4 s (48 irreducible k-points) to 7 s (842 irreducible k-points) on 4 vCPUs (AMD EPYC), summing to 20 s.", "Together these used 46 vCPU-minutes."]}}